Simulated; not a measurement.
{"formula": "TaGa3", "space_group": "Imm2", "property": "plasma frequency and Fermi velocity", "method": {"name": "r²SCAN", "program": "The DFT code and BoltzTraP2 26.3.1", "known_error": "In our tests on 28 metals, its plasma frequencies missed the measured ones by 13% in the median and were mostly too high, most of all in the magnets Fe and FeSn, at 1.7 and 2.6 times the measured."}, "notes": ["BoltzTraP2 interpolated the bands from 1272 irreducible k-points. The sums over the Fermi surface are at 300 K, without spin–orbit coupling. The plasma frequency is Drude's, unscreened. All electrons are taken to have one mean free path λ, which isn't calculated. Correlations that make electrons heavier are left out."], "structure": {"cell": {"a": 2.934, "b": 9.133, "c": 4.839}, "sites": [["Ta", "2a", 0, 0, 0], ["Ga", "2b", 0, 0.5, 0.0142], ["Ga", "4d", 0, 0.2554, 0.6794]], "relaxed_in": "r²SCAN", "starting_structure": "a calculated one from the Alexandria database"}, "values": {"plasma_frequency_eV": 6.51, "rms_fermi_velocity_1e5_m_per_s": 8.23, "resistivity_times_mean_free_path_1e-16_ohm_m2": 10.5, "lowest_plasma_frequency_eV": 5.84, "highest_plasma_frequency_eV": 6.88, "resistivity_times_mean_free_path_along_best_axis_1e-16_ohm_m2": 8.71, "resistivity_times_mean_free_path_along_worst_axis_1e-16_ohm_m2": 14.3}, "ground_state": {"method": "r²SCAN", "program": "dft", "energy_above_hull_meV_per_atom": 102, "magnetic_order": "none"}, "notes_on_the_results": {"notes": ["The plasma frequency is 6.88 eV along c, 6.77 along a and 5.84 along b, with a root mean square of 6.51. On their own k-mesh, these sums have 0.39 states per eV and atom at the Fermi level.", "The resistivity times λ is 8.71 × 10⁻¹⁶ Ω m² along a, 9.96 along c and 14.3 along b, with a harmonic mean of 10.5.", "The remaining notes are on the crystal's structure and ground state.", "Another structure of this formula, one from the Materials Project in space group I4/mmm, lies 96 meV per atom below the crystal."]}, "run_times": {"this_property": ["r²SCAN single point with band energies, 4 runs (4 atoms, 648 k-points): from 27 s (bands at 520 k-points) to 32 s (bands at 320 k-points) on 4 vCPUs (Intel Xeon), summing to 1.9 min.", "r²SCAN single point with band energies (4 atoms, 648 k-points, bands at 1,272 k-points): 19 s on 16 vCPUs (Intel Xeon).", "BoltzTraP2, band interpolation and Boltzmann transport, 3 runs (4 atoms, 3 bands): from 7 s (188 irreducible k-points) to 12 s (1,272 irreducible k-points) on 4 vCPUs (Intel Xeon), summing to 28 s.", "Together these used 15 vCPU-minutes."]}}